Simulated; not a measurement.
{"material": "amorphous Sc₀.₉Mg₀.₁O₁.₂₄N₀.₁₄ on GaP", "family": "amorphous insulators on silicon, germanium and other cubic channels", "design": {"channel": "GaP", "host": "Sc", "guest": "Mg", "share": 0.1, "nitrogen": 0.1}, "what": "one periodic stack of amorphous Sc₀.₉Mg₀.₁O₁.₂₄N₀.₁₄ and GaP(001), with two interfaces", "formula": "Ga48Mg5Sc48N8O77P40", "method": "A stack is periodic, with two abrupt interfaces on GaP(001), and has no native oxide, interlayer, hydrogen or fixed charge. Both of the channel's faces end in Ga. The insulator has just enough extra anions to take the electrons of the faces' cut bonds. The insulator was melted and quenched between the faces by the learned potential PET-MAD, with every mass set to 25 u, under restraints that keep the channel whole, its back bonds free of anions, the anions apart and the film unpolarised. Then r²SCAN relaxed it for up to about eight steps at one k-point, with the channel's inner planes held, and lined up the two sides by the potentials at their atoms. The insulator's edges are medians over 6 cells of the glass alone, which PET-MAD quenched and r²SCAN relaxed. They are from PBE0 with 1/ε∞ of exact exchange, in one snapshot of PET-MAD's zero-point and 300 K vibrations. The channel's edges are HSE06's at r²SCAN's lattice, with the valence edge raised as spin–orbit coupling raises r²SCAN's. The code is our DFT code, but for the channel's lattice and spin–orbit shift and the glass's ε∞, which are VASP's.", "check_against_measurements": {"summary": "This method failed its check, against internal photoemission from one group on 12 channels and photoemission from seven groups on silicon. Between channels, a change in the insulator's conduction edge over the channel's valence edge was 0.68 eV off (root mean square), where 0.5 was allowed and predicting no change gives 0.70. A change of insulator was 0.69 eV off for electrons, against 0.64, and 0.87 for holes, against 0.92. Without silica, both were about twice as far off as predicting no change. Against internal photoemission, the conduction edges of insulators other than silica lay 0.5 eV too low on silicon, on average, and 0.5 eV too high on germanium. Barriers for holes were 0.7 eV too high on average, and Al₂O₃'s and HfO₂'s on silicon 0.9 to 2.3 eV too high. Nine of the alloy channels weren't compared, SiGe among them. The channel's gap, which the barrier for electrons subtracts, is unchecked, as are the density, the permittivity and the bonds.", "properties": {}}, "caveats": ["The potential feels no long-range field, and it sets where the ions near the interface end up, and so the interface's dipole. Melting eight pairs again in r²SCAN moved their mean barriers by up to 0.7 eV, and the standard errors leave that out.", "A stack has a gap if r²SCAN gives it over 0.3 eV at its one k-point. The others are averaged in, and the mean is unsound if they are the majority.", "By our own rule, a cell is partly crystallised if its cations' strongest Bragg peak is over half a perfect crystal's. Glassy ones have 0.15 to 0.4 of it, and some lie between.", "The hybrid's gaps of these glasses can miss those of real films by about 2 eV either way. Silica's is 9.9 eV against a measured 8.9 (Afanas'ev and Stesmans, 2000)."], "this_stack": {"electron_barrier_ev": 1.619, "hole_barrier_ev": 0.955, "r2scan_gap_at_one_k_point_ev": 2.28}, "mean_of_all_stacks": {"electron_barrier_ev": 1.197, "hole_barrier_ev": 1.375, "percent_with_a_gap": 100.0}, "partly_crystallised": false, "strongest_bragg_peak_of_the_cations": 0.265, "mean_atom_of_the_channel_faces": {"bonds_to_insulator_anions": 2.0, "bonds_to_insulator_cations": 0.25, "bonds_along_the_face": 0.0, "share_with_under_four_bonds": 0.0}, "largest_force_left_ev_angstrom": 0.098, "quench_ps": 14.4, "structure_from_learned_potential": {"lattice_angstrom": [[10.9, 0.0, 0.0], [0.0, 10.9, 0.0], [0.0, 0.0, 30.529]], "sites_fractional": [["Ga", 0.0164, 0.0015, 0.445], ["Ga", 0.2204, 0.2185, 0.4537], ["Ga", 0.002, 0.5107, 0.4457], ["Ga", 0.296, 0.7566, 0.4447], ["Ga", 0.5028, 0.0049, 0.4358], ["Ga", 0.7889, 0.2909, 0.4635], ["Ga", 0.5262, 0.5005, 0.4386], ["Ga", 0.7226, 0.7206, 0.4514], ["P", 0.1307, 0.376, 0.4074], ["P", 0.3683, 0.1364, 0.4016], ["P", 0.138, 0.8675, 0.4032], ["P", 0.3875, 0.6182, 0.399], ["P", 0.6483, 0.3649, 0.4019], ["P", 0.8751, 0.1311, 0.4092], ["P", 0.6372, 0.8713, 0.4026], ["P", 0.8722, 0.632, 0.4022], ["Ga", 0.9997, 0.2511, 0.3602], ["Ga", 0.2518, 0.0012, 0.3572], ["Ga", 0.0023, 0.754, 0.3581], ["Ga", 0.2497, 0.4971, 0.3576], ["Ga", 0.5044, 0.2548, 0.3579], ["Ga", 0.7582, 0.0065, 0.359], ["Ga", 0.5065, 0.7537, 0.3559], ["Ga", 0.7539, 0.5018, 0.3567], ["P", 0.125, 0.125, 0.3124], ["P", 0.375, 0.375, 0.3124], ["P", 0.125, 0.625, 0.3124], ["P", 0.375, 0.875, 0.3124], ["P", 0.625, 0.125, 0.3124], ["P", 0.875, 0.375, 0.3124], ["P", 0.625, 0.625, 0.3124], ["P", 0.875, 0.875, 0.3124], ["Ga", 0.0, 0.0, 0.2678], ["Ga", 0.25, 0.25, 0.2678], ["Ga", 0.0, 0.5, 0.2678], ["Ga", 0.25, 0.75, 0.2678], ["Ga", 0.5, 0.0, 0.2678], ["Ga", 0.75, 0.25, 0.2678], ["Ga", 0.5, 0.5, 0.2678], ["Ga", 0.75, 0.75, 0.2678], ["P", 0.125, 0.375, 0.2231], ["P", 0.375, 0.125, 0.2231], ["P", 0.125, 0.875, 0.2231], ["P", 0.375, 0.625, 0.2231], ["P", 0.625, 0.375, 0.2231], ["P", 0.875, 0.125, 0.2231], ["P", 0.625, 0.875, 0.2231], ["P", 0.875, 0.625, 0.2231], ["Ga", 0.0, 0.25, 0.1785], ["Ga", 0.25, 0.0, 0.1785], ["Ga", 0.0, 0.75, 0.1785], ["Ga", 0.25, 0.5, 0.1785], ["Ga", 0.5, 0.25, 0.1785], ["Ga", 0.75, 0.0, 0.1785], ["Ga", 0.5, 0.75, 0.1785], ["Ga", 0.75, 0.5, 0.1785], ["P", 0.125, 0.125, 0.1339], ["P", 0.375, 0.375, 0.1339], ["P", 0.125, 0.625, 0.1339], ["P", 0.375, 0.875, 0.1339], ["P", 0.625, 0.125, 0.1339], ["P", 0.875, 0.375, 0.1339], ["P", 0.625, 0.625, 0.1339], ["P", 0.875, 0.875, 0.1339], ["Ga", 0.0019, 0.0005, 0.0861], ["Ga", 0.2481, 0.2517, 0.0906], ["Ga", 0.9972, 0.5021, 0.0885], ["Ga", 0.2489, 0.7529, 0.0884], ["Ga", 0.4987, 0.0033, 0.0902], ["Ga", 0.7568, 0.2435, 0.0886], ["Ga", 0.4986, 0.5034, 0.0896], ["Ga", 0.7595, 0.7393, 0.0896], ["P", 0.1343, 0.3844, 0.0472], ["P", 0.371, 0.1328, 0.0449], ["P", 0.1287, 0.8765, 0.0365], ["P", 0.3773, 0.6307, 0.0448], ["P", 0.6298, 0.3762, 0.0466], ["P", 0.8878, 0.129, 0.0379], ["P", 0.6338, 0.8721, 0.0525], ["P", 0.8773, 0.6197, 0.0379], ["Ga", 0.0252, 0.2709, 0.997], ["Ga", 0.282, 0.9879, 0.9969], ["Ga", 0.0376, 0.7203, 0.9928], ["Ga", 0.2426, 0.5203, 0.9994], ["Ga", 0.5183, 0.2459, 0.0027], ["Ga", 0.7344, 0.0049, 0.0055], ["Ga", 0.5055, 0.7649, 0.0065], ["Ga", 0.7654, 0.4578, 0.9952], ["Sc", 0.8334, 0.0669, 0.862], ["Sc", 0.4529, 0.4714, 0.6205], ["O", 0.0963, 0.3773, 0.6646], ["Sc", 0.4892, 0.0177, 0.7012], ["N", 0.8152, 0.2544, 0.6292], ["O", 0.0411, 0.282, 0.5684], ["Mg", 0.6125, 0.702, 0.5517], ["Sc", 0.8441, 0.0659, 0.6229], ["O", 0.9649, 0.0768, 0.6744], ["O", 0.9112, 0.3942, 0.9681], ["O", 0.1777, 0.5749, 0.8296], ["O", 0.4315, 0.6742, 0.7239], ["O", 0.4907, 0.3107, 0.5748], ["Sc", 0.0352, 0.8034, 0.7683], ["Sc", 0.2656, 0.0835, 0.7696], ["O", 0.3783, 0.6252, 0.8998], ["Sc", 0.6788, 0.3051, 0.6797], ["Sc", 0.2161, 0.5214, 0.8898], ["O", 0.6066, 0.1075, 0.9958], ["O", 0.2107, 0.4914, 0.7339], ["O", 0.6701, 0.4392, 0.9459], ["Sc", 0.781, 0.8372, 0.6949], ["Sc", 0.6239, 0.434, 0.5283], ["O", 0.6902, 0.9381, 0.951], ["O", 0.4146, 0.8881, 0.9787], ["O", 0.6494, 0.6525, 0.7859], ["O", 0.3919, 0.6434, 0.6355], ["O", 0.8162, 0.8852, 0.8769], ["O", 0.4346, 0.8906, 0.6521], ["O", 0.9654, 0.739, 0.5621], ["O", 0.344, 0.3463, 0.6527], ["N", 0.1084, 0.2438, 0.9439], ["Sc", 0.2461, 0.3231, 0.7148], ["O", 0.2991, 0.0694, 0.9419], ["Sc", 0.3627, 0.7991, 0.8774], ["O", 0.4935, 0.227, 0.9389], ["Sc", 0.2989, 0.9363, 0.6031], ["O", 0.5979, 0.8648, 0.714], ["O", 0.6525, 0.7315, 0.6146], ["O", 0.0152, 0.4715, 0.8843], ["Sc", 0.1258, 0.1158, 0.5482], ["O", 0.6317, 0.5898, 0.4762], ["Sc", 0.0452, 0.784, 0.6229], ["O", 0.5077, 0.5541, 0.5596], ["Sc", 0.5099, 0.0205, 0.9435], ["O", 0.103, 0.9863, 0.7723], ["O", 0.5493, 0.1733, 0.6711], ["Sc", 0.2716, 0.7396, 0.6826], ["Sc", 0.3436, 0.6617, 0.5643], ["O", 0.9823, 0.9023, 0.4925], ["O", 0.9622, 0.7419, 0.8319], ["O", 0.9852, 0.991, 0.5822], ["N", 0.9638, 0.6225, 0.7555], ["O", 0.7621, 0.7512, 0.5118], ["Sc", 0.0546, 0.5452, 0.7017], ["O", 0.4381, 0.4893, 0.7937], ["Sc", 0.9918, 0.5516, 0.8174], ["Sc", 0.7571, 0.7782, 0.825], ["Sc", 0.3633, 0.3701, 0.5312], ["Sc", 0.9986, 0.8408, 0.886], ["O", 0.2858, 0.3513, 0.8774], ["O", 0.4373, 0.9899, 0.7667], ["Sc", 0.4137, 0.3248, 0.8245], ["O", 0.2744, 0.7011, 0.5016], ["O", 0.7882, 0.5074, 0.569], ["Sc", 0.6303, 0.2971, 0.896], ["Sc", 0.8608, 0.3255, 0.5693], ["O", 0.4794, 0.4027, 0.4848], ["Sc", 0.9515, 0.077, 0.7486], ["Sc", 0.1784, 0.3403, 0.6098], ["Sc", 0.1519, 0.074, 0.6706], ["O", 0.3257, 0.2619, 0.7711], ["N", 0.5851, 0.2147, 0.8341], ["O", 0.5316, 0.4425, 0.8765], ["Mg", 0.9711, 0.5524, 0.9384], ["N", 0.7294, 0.2748, 0.5212], ["Sc", 0.5309, 0.5995, 0.8382], ["O", 0.655, 0.3974, 0.7408], ["Sc", 0.5371, 0.7292, 0.6688], ["Sc", 0.4165, 0.953, 0.5201], ["Sc", 0.4199, 0.1896, 0.6225], ["Sc", 0.5203, 0.8123, 0.7712], ["Sc", 0.7479, 0.2814, 0.786], ["O", 0.7294, 0.001, 0.5658], ["N", 0.2291, 0.1369, 0.6105], ["O", 0.1986, 0.7512, 0.7427], ["O", 0.6407, 0.911, 0.8106], ["Sc", 0.9669, 0.3049, 0.9078], ["O", 0.6141, 0.4628, 0.6499], ["O", 0.9231, 0.735, 0.9396], ["O", 0.5904, 0.6833, 0.9628], ["N", 0.408, 0.7366, 0.8185], ["Sc", 0.2985, 0.2699, 0.9358], ["O", 0.8734, 0.4677, 0.687], ["O", 0.1877, 0.8626, 0.8861], ["Mg", 0.5426, 0.5369, 0.7427], ["O", 0.0394, 0.6258, 0.4893], ["O", 0.2642, 0.2351, 0.5122], ["Sc", 0.1179, 0.7852, 0.5214], ["O", 0.7235, 0.9645, 0.6531], ["O", 0.483, 0.944, 0.8859], ["O", 0.8848, 0.8961, 0.7454], ["O", 0.1293, 0.6533, 0.6579], ["O", 0.6966, 0.651, 0.6988], ["O", 0.2379, 0.965, 0.5377], ["O", 0.1787, 0.8952, 0.6549], ["O", 0.3114, 0.0879, 0.8374], ["Sc", 0.5057, 0.5294, 0.9362], ["O", 0.8871, 0.4314, 0.4815], ["Sc", 0.9432, 0.2779, 0.6807], ["Sc", 0.8657, 0.8982, 0.542], ["O", 0.6725, 0.6861, 0.8738], ["O", 0.5421, 0.0602, 0.4907], ["Sc", 0.7306, 0.7747, 0.9269], ["O", 0.1006, 0.2021, 0.7249], ["N", 0.1359, 0.6044, 0.9618], ["O", 0.3962, 0.885, 0.4591], ["O", 0.4673, 0.8106, 0.5571], ["O", 0.4716, 0.0472, 0.5812], ["O", 0.0089, 0.0319, 0.8808], ["Sc", 0.7678, 0.5893, 0.6407], ["Mg", 0.6203, 0.1329, 0.5414], ["Mg", 0.5985, 0.9222, 0.6056], ["O", 0.096, 0.1216, 0.476], ["O", 0.816, 0.2238, 0.7258], ["Sc", 0.5066, 0.0398, 0.8285], ["O", 0.864, 0.1354, 0.8045], ["O", 0.8899, 0.7357, 0.6531], ["O", 0.2038, 0.7707, 0.5823], ["Sc", 0.2932, 0.6191, 0.7782], ["O", 0.8049, 0.2205, 0.8971], ["O", 0.2752, 0.4742, 0.5752], ["Sc", 0.8863, 0.608, 0.5242], ["Sc", 0.1948, 0.0451, 0.8853], ["Sc", 0.7976, 0.5396, 0.7447], ["O", 0.3566, 0.4313, 0.9647], ["O", 0.3149, 0.0935, 0.7013], ["O", 0.8469, 0.4318, 0.801]]}, "structure_after_r2scan": {"lattice_angstrom": [[10.9, 0.0, 0.0], [0.0, 10.9, 0.0], [0.0, 0.0, 30.529]], "sites_fractional": [["Ga", 0.0075, 0.0002, 0.4436], ["Ga", 0.2127, 0.216, 0.4534], ["Ga", 0.9914, 0.5095, 0.447], ["Ga", 0.2854, 0.7547, 0.445], ["Ga", 0.4932, 0.0004, 0.4361], ["Ga", 0.776, 0.2931, 0.4634], ["Ga", 0.5192, 0.4995, 0.4397], ["Ga", 0.7118, 0.7202, 0.4512], ["P", 0.1247, 0.377, 0.4081], ["P", 0.3629, 0.1351, 0.4014], ["P", 0.1327, 0.8673, 0.4025], ["P", 0.3815, 0.6171, 0.3995], ["P", 0.6425, 0.366, 0.402], ["P", 0.8676, 0.1318, 0.4089], ["P", 0.631, 0.8712, 0.4023], ["P", 0.8661, 0.6321, 0.4025], ["Ga", 0.9969, 0.2498, 0.3607], ["Ga", 0.2495, 0.9991, 0.357], ["Ga", 0.9988, 0.7514, 0.3581], ["Ga", 0.2467, 0.4949, 0.3579], ["Ga", 0.5018, 0.2527, 0.3582], ["Ga", 0.755, 0.0048, 0.3589], ["Ga", 0.5024, 0.7507, 0.3563], ["Ga", 0.7518, 0.5003, 0.3569], ["P", 0.125, 0.125, 0.3124], ["P", 0.375, 0.375, 0.3124], ["P", 0.125, 0.625, 0.3124], ["P", 0.375, 0.875, 0.3124], ["P", 0.625, 0.125, 0.3124], ["P", 0.875, 0.375, 0.3124], ["P", 0.625, 0.625, 0.3124], ["P", 0.875, 0.875, 0.3124], ["Ga", 0.0, 0.0, 0.2678], ["Ga", 0.25, 0.25, 0.2678], ["Ga", 0.0, 0.5, 0.2678], ["Ga", 0.25, 0.75, 0.2678], ["Ga", 0.5, 0.0, 0.2678], ["Ga", 0.75, 0.25, 0.2678], ["Ga", 0.5, 0.5, 0.2678], ["Ga", 0.75, 0.75, 0.2678], ["P", 0.125, 0.375, 0.2231], ["P", 0.375, 0.125, 0.2231], ["P", 0.125, 0.875, 0.2231], ["P", 0.375, 0.625, 0.2231], ["P", 0.625, 0.375, 0.2231], ["P", 0.875, 0.125, 0.2231], ["P", 0.625, 0.875, 0.2231], ["P", 0.875, 0.625, 0.2231], ["Ga", 0.0, 0.25, 0.1785], ["Ga", 0.25, 0.0, 0.1785], ["Ga", 0.0, 0.75, 0.1785], ["Ga", 0.25, 0.5, 0.1785], ["Ga", 0.5, 0.25, 0.1785], ["Ga", 0.75, 0.0, 0.1785], ["Ga", 0.5, 0.75, 0.1785], ["Ga", 0.75, 0.5, 0.1785], ["P", 0.125, 0.125, 0.1339], ["P", 0.375, 0.375, 0.1339], ["P", 0.125, 0.625, 0.1339], ["P", 0.375, 0.875, 0.1339], ["P", 0.625, 0.125, 0.1339], ["P", 0.875, 0.375, 0.1339], ["P", 0.625, 0.625, 0.1339], ["P", 0.875, 0.875, 0.1339], ["Ga", 0.0, 0.0009, 0.0858], ["Ga", 0.2462, 0.2534, 0.09], ["Ga", 0.9953, 0.5022, 0.0876], ["Ga", 0.2468, 0.7537, 0.0881], ["Ga", 0.4972, 0.0042, 0.0903], ["Ga", 0.7543, 0.2444, 0.088], ["Ga", 0.4968, 0.5043, 0.0894], ["Ga", 0.7572, 0.7417, 0.0891], ["P", 0.1288, 0.3819, 0.0452], ["P", 0.3687, 0.131, 0.045], ["P", 0.1237, 0.8744, 0.0363], ["P", 0.3719, 0.6293, 0.0445], ["P", 0.6231, 0.3744, 0.0463], ["P", 0.8832, 0.128, 0.0375], ["P", 0.6288, 0.873, 0.0517], ["P", 0.8709, 0.6181, 0.0372], ["Ga", 0.0168, 0.2673, 0.9947], ["Ga", 0.2755, 0.9876, 0.9972], ["Ga", 0.0285, 0.7192, 0.9919], ["Ga", 0.2345, 0.5216, 0.9983], ["Ga", 0.5104, 0.2452, 0.0013], ["Ga", 0.7271, 0.0064, 0.0039], ["Ga", 0.4988, 0.7649, 0.0059], ["Ga", 0.754, 0.4546, 0.9937], ["Sc", 0.8149, 0.066, 0.8608], ["Sc", 0.4305, 0.4698, 0.6202], ["O", 0.0748, 0.3752, 0.6641], ["Sc", 0.46, 0.0157, 0.7008], ["N", 0.7938, 0.2543, 0.6278], ["O", 0.0277, 0.2856, 0.5671], ["Mg", 0.5923, 0.699, 0.5493], ["Sc", 0.8255, 0.0659, 0.6208], ["O", 0.9433, 0.0764, 0.6728], ["O", 0.8998, 0.3903, 0.9671], ["O", 0.157, 0.5774, 0.8287], ["O", 0.4088, 0.6743, 0.7232], ["O", 0.4741, 0.3105, 0.5728], ["Sc", 0.0114, 0.8016, 0.767], ["Sc", 0.2422, 0.0797, 0.7716], ["O", 0.3656, 0.6268, 0.8976], ["Sc", 0.6557, 0.3002, 0.6796], ["Sc", 0.2004, 0.5239, 0.8883], ["O", 0.6098, 0.1169, 0.9905], ["O", 0.185, 0.4859, 0.7348], ["O", 0.657, 0.4379, 0.9448], ["Sc", 0.7585, 0.8322, 0.6934], ["Sc", 0.6048, 0.4237, 0.5321], ["O", 0.6779, 0.9341, 0.9508], ["O", 0.4073, 0.8883, 0.9788], ["O", 0.6272, 0.6545, 0.7849], ["O", 0.3719, 0.6414, 0.635], ["O", 0.7974, 0.8838, 0.8757], ["O", 0.4028, 0.8867, 0.6531], ["O", 0.9452, 0.7453, 0.5618], ["O", 0.3234, 0.3429, 0.6518], ["N", 0.0958, 0.239, 0.9406], ["Sc", 0.2219, 0.3175, 0.7153], ["O", 0.288, 0.0696, 0.9428], ["Sc", 0.3435, 0.8033, 0.8771], ["O", 0.4785, 0.2275, 0.9378], ["Sc", 0.2759, 0.9362, 0.6024], ["O", 0.5751, 0.8659, 0.712], ["O", 0.6307, 0.7261, 0.6138], ["O", 0.9981, 0.4717, 0.8836], ["Sc", 0.1069, 0.1171, 0.5468], ["O", 0.6194, 0.5928, 0.4766], ["Sc", 0.0251, 0.7743, 0.6232], ["O", 0.4865, 0.5519, 0.5585], ["Sc", 0.4999, 0.0204, 0.943], ["O", 0.0793, 0.9848, 0.7708], ["O", 0.5261, 0.1674, 0.6701], ["Sc", 0.252, 0.7411, 0.6814], ["Sc", 0.3251, 0.6612, 0.5648], ["O", 0.9679, 0.8993, 0.4898], ["O", 0.9416, 0.7414, 0.8305], ["O", 0.9645, 0.008, 0.5765], ["N", 0.9407, 0.621, 0.7548], ["O", 0.7462, 0.7542, 0.5115], ["Sc", 0.0338, 0.5432, 0.701], ["O", 0.416, 0.4916, 0.7927], ["Sc", 0.9712, 0.5504, 0.8168], ["Sc", 0.7358, 0.7781, 0.8238], ["Sc", 0.3456, 0.3755, 0.5291], ["Sc", 0.9804, 0.8401, 0.8847], ["O", 0.2713, 0.3549, 0.8764], ["O", 0.4141, 0.9889, 0.7664], ["Sc", 0.3953, 0.3274, 0.8236], ["O", 0.2587, 0.6993, 0.5015], ["O", 0.7715, 0.5054, 0.5692], ["Sc", 0.6141, 0.2978, 0.8949], ["Sc", 0.8479, 0.3254, 0.5688], ["O", 0.4709, 0.3982, 0.4846], ["Sc", 0.927, 0.0754, 0.7473], ["Sc", 0.1606, 0.3401, 0.6099], ["Sc", 0.129, 0.0717, 0.6703], ["O", 0.2995, 0.2594, 0.7726], ["N", 0.5638, 0.2142, 0.833], ["O", 0.517, 0.4429, 0.8748], ["Mg", 0.9582, 0.5508, 0.9385], ["N", 0.7173, 0.2709, 0.5211], ["Sc", 0.5082, 0.6019, 0.8379], ["O", 0.6311, 0.3959, 0.7403], ["Sc", 0.515, 0.7289, 0.6677], ["Sc", 0.3984, 0.9531, 0.5202], ["Sc", 0.4017, 0.1885, 0.6204], ["Sc", 0.5, 0.8126, 0.7701], ["Sc", 0.725, 0.2799, 0.7853], ["O", 0.7102, 0.9985, 0.5645], ["N", 0.211, 0.1334, 0.6102], ["O", 0.1735, 0.747, 0.7406], ["O", 0.6199, 0.9109, 0.8093], ["Sc", 0.95, 0.3046, 0.9065], ["O", 0.5928, 0.4565, 0.6483], ["O", 0.9102, 0.7333, 0.9385], ["O", 0.5794, 0.6819, 0.962], ["N", 0.3852, 0.7408, 0.8175], ["Sc", 0.2873, 0.2717, 0.9344], ["O", 0.8509, 0.4644, 0.6869], ["O", 0.1679, 0.8637, 0.8888], ["Mg", 0.5221, 0.539, 0.7421], ["O", 0.0238, 0.6233, 0.4915], ["O", 0.2542, 0.2343, 0.512], ["Sc", 0.1021, 0.7856, 0.5207], ["O", 0.7096, 0.957, 0.6503], ["O", 0.4701, 0.9435, 0.8859], ["O", 0.8619, 0.8937, 0.7436], ["O", 0.1132, 0.6466, 0.6564], ["O", 0.6705, 0.6463, 0.6981], ["O", 0.2189, 0.9631, 0.5368], ["O", 0.1507, 0.8934, 0.6537], ["O", 0.2881, 0.0801, 0.839], ["Sc", 0.4933, 0.5312, 0.9346], ["O", 0.8748, 0.4295, 0.4812], ["Sc", 0.9208, 0.2772, 0.6803], ["Sc", 0.8495, 0.9024, 0.5392], ["O", 0.6522, 0.6857, 0.8727], ["O", 0.5265, 0.0578, 0.4909], ["Sc", 0.7169, 0.7725, 0.9255], ["O", 0.0718, 0.2033, 0.7248], ["N", 0.1256, 0.603, 0.9605], ["O", 0.3871, 0.8811, 0.4592], ["O", 0.4484, 0.8099, 0.5574], ["O", 0.4525, 0.0441, 0.5811], ["O", 0.9888, 0.0325, 0.8792], ["Sc", 0.7446, 0.5829, 0.6402], ["Mg", 0.6043, 0.131, 0.5407], ["Mg", 0.5832, 0.9175, 0.6033], ["O", 0.0866, 0.1205, 0.4746], ["O", 0.7909, 0.2219, 0.7246], ["Sc", 0.4854, 0.0383, 0.8281], ["O", 0.8412, 0.1342, 0.803], ["O", 0.8702, 0.7249, 0.6535], ["O", 0.1834, 0.7693, 0.582], ["Sc", 0.2709, 0.6185, 0.7769], ["O", 0.7884, 0.222, 0.8947], ["O", 0.2583, 0.4729, 0.5753], ["Sc", 0.8675, 0.6104, 0.5248], ["Sc", 0.1725, 0.0472, 0.8884], ["Sc", 0.7756, 0.5366, 0.7441], ["O", 0.3463, 0.4319, 0.9633], ["O", 0.2874, 0.095, 0.703], ["O", 0.8255, 0.4304, 0.8003]]}, "definitions": "The barrier for holes is the channel's valence edge less the insulator's, and that for electrons is the insulator's conduction edge less the channel's. By our own rule, the glass's valence edge passes over one filled level for every 20 anions, which in oxides usually puts it 0.2 to 0.7 eV under the highest, and with nitrogen can put it further. Its conduction edge passes over up to as many empty levels that are spread over fewer than ten atoms.", "run_times": ["r²SCAN and HSE06 on the channel's crystal in our DFT code (8 atoms): 15 s on 16 vCPUs (AMD EPYC).", "melt, quench and vibrations of the glass with PET-MAD, 6 runs (114 atoms): 1,962 to 2,820 s each on 4 vCPUs (AMD EPYC).", "r²SCAN relaxation of the glass in our DFT code, 6 runs (114 atoms): 216 to 716 s each on 16 vCPUs (Intel Xeon).", "levels of the glass in our DFT code, once with HSE06 and twice with dielectric-dependent PBE0, 6 runs (114 atoms): 264 to 464 s each on 16 vCPUs (AMD EPYC).", "melt and quench of the insulator on the channel with PET-MAD, 10 runs (226 atoms): 591 to 1,302 s each on 16 vCPUs (AMD EPYC, Intel Xeon).", "r²SCAN relaxation of the stack in our DFT code, 10 runs (226 atoms): 147 to 537 s each on 16 vCPUs (Intel Xeon)."]}